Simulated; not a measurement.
{"formula": "Mg2Ni5P3", "space_group": "Cmc2_1", "property": "orbital make-up of the electronic states", "method": {"name": "r²SCAN, with Löwdin's projections of the states", "program": "our DFT code", "known_error": "In our tests on 61 crystals, our DFT code and VASP agreed within 0.05 eV on a centre and 1 point on a share nine times in ten, but another choice of orbitals often changes a share by 10 to 60% of itself, and typically moves a centre by 0.1 eV, or by 0.3 for an early metal's d and 0.7 for a metal's p."}, "notes": ["Our DFT code projects the states on free atoms' orbitals, made orthogonal by Löwdin's method, and our own script averages over energy, so counts and shares are approximate.", "A shell's centre is the mean energy of the middle 80% of its filled states, over all its element's atoms, and its marks are the means around their 10% and 90% points. Its count includes its share of the bonds, so a formally empty shell has one too.", "Energies are from the Fermi level, and states are counted down to −12 eV, or −17 for P 3p. A shell may have gaps between its marks, so its centre is a mean and needn't be a level. Weight in a distant band can pull a mark far out, and the centre too.", "Densities of states are of both spins, and are converged to about 5%, except beside narrow peaks and in dips. Those at the Fermi level are averaged over about 0.1 eV, so beside a steep edge they take in its tail.", "The rest of the states lies in shells that aren't named, such as most elements' outer s, or in no orbital, as between the atoms. Most metals' empty p shells aren't projected on, so their neighbours' counts and shares take in part of that weight."], "values": {"filled_shells": {"Ni 3d": {"electrons_per_atom": 8.9, "centre_eV": -2.35, "lower_mark_eV": -4.4, "upper_mark_eV": -1.0}, "P 3p": {"electrons_per_atom": 4.2, "centre_eV": -5.22, "lower_mark_eV": -7.3, "upper_mark_eV": -1.5}}, "states_at_the_fermi_level_per_eV_per_atom": 0.51, "mean_states_per_eV_per_atom_in_ranges_from_the_fermi_level": {"−1.5 to 0 eV": 0.78, "−0.3 to 0 eV": 0.58, "0 to 0.3 eV": 0.51, "0 to 1.5 eV": 0.35}, "shares_at_the_fermi_level_percent": {"Ni 3d": 61, "P 3p": 26, "the rest": 14}, "states_at_the_fermi_level_per_eV_per_atom_of_its_element": {"Ni 3d": 0.62, "P 3p": 0.43}}, "structure": {"cell": {"a": 3.75, "b": 21.477, "c": 6.217}, "sites": [["Mg", "4a", 0, 0.0236, 0], ["Mg", "4a", 0, 0.3261, 0.0079], ["Ni", "4a", 0, 0.0911, 0.3921], ["Ni", "4a", 0, 0.2086, 0.851], ["Ni", "4a", 0, 0.2189, 0.2469], ["Ni", "4a", 0, 0.3739, 0.4817], ["Ni", "4a", 0, 0.4441, 0.1532], ["P", "4a", 0, 0.1121, 0.7386], ["P", "4a", 0, 0.2705, 0.554], ["P", "4a", 0, 0.4491, 0.7732]], "relaxed_in": "r²SCAN", "starting_structure": "a calculated one from the Alexandria database"}, "ground_state": {"method": "r²SCAN", "program": "our DFT code", "energy_above_hull_meV_per_atom": 74, "magnetic_order": "none"}, "notes_on_the_results": {"notes": ["Within 1.5 eV of the Fermi level the density of states, per eV and atom and averaged over about 0.1 eV, is highest (1.77) at the lower end of that range. Within 1.5 eV of the Fermi level it is lowest (0.24) at +0.85 eV."]}, "run_times": {"this_property": ["Our DFT code, r²SCAN single point with density of states (20 atoms, 600 k-points, 3,564-point k-mesh for the density of states): 9.3 min on 16 vCPUs (Intel Xeon)."]}}